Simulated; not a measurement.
{"formula": "K2HgPaI6", "space_group": "R3", "property": "band gap", "method": {"name": "HSE06, without phonons or spin–orbit coupling", "program": "dft", "known_error": "We have no test on such magnets, and in our tests on four magnetic dioxides of actinides HSE06 missed the measured gap by 0.3 eV on average."}, "notes": ["The least direct gap is taken within one spin.", "Spin–orbit coupling, which is left out, splits a partly filled f shell, and may change this gap markedly.", "Coordinates of k are in the reciprocal axes of the conventional cell.", "The remaining notes are on the crystal's structure and ground state.", "Few compounds of Pa have been made, so a missing competing phase is likelier than usual.", "A partly filled 5f shell has several states in r²SCAN, and a calculation can end in one that is up to 0.1 eV per atom above the lowest, with another gap and another ranking of the magnetic orders.", "r²SCAN puts the filled 5f levels of protactinium too high and the empty ones too low, so the real gap may be much wider than r²SCAN's, as it was by 1.5 to 2 eV in our tests of three dioxides.", "r²SCAN+rVV10 can choose the wrong magnetic order, or give one to a crystal that really has none."], "caution": "The crystal's structure or ground state is in some doubt; see the notes after the results.", "structure": {"cell": {"a": 8.271, "c": 24.49}, "sites": [["K", "3a", 0, 0, 0], ["K", "3a", 0, 0, 0.4768], ["Hg", "3a", 0, 0, 0.1522], ["Pa", "3a", 0, 0, 0.6514], ["I", "9b", 0.0254, 0.7141, 0.5792], ["I", "9b", 0.0571, 0.3531, 0.3908]], "relaxed_in": "r²SCAN+rVV10", "starting_structure": "a calculated one from the Alexandria database"}, "values": {"band_gap_eV": 3.11, "gap_type": "between opposite spins", "valence_top_at": "zone-boundary point k = (0, 0, 1.5)", "conduction_bottom_at": "zone-boundary point k = (0, 0.5, 1)", "least_direct_gap_eV": 3.18, "least_direct_gap_at": "zone-boundary point k = (0, 0, 1.5)", "band_gap_with_spin_orbit_eV": null}, "ground_state": {"method": "r²SCAN+rVV10", "program": "dft", "energy_above_hull_meV_per_atom": 96, "band_gap_eV": 1.15, "band_gap_with_spin_orbit_eV": 0.93, "magnetic_order": "ferromagnetic", "kind_of_order_is_decided_in_this_method": false}, "notes_on_the_results": {"notes": ["The valence top is in the minority spin, and the conduction bottom in the other.", "HSE06 with spin–orbit coupling isn't set up here for magnets. The change that the coupling makes in r²SCAN+rVV10 would leave a gap of 2.90 eV, but what it does to this partly filled shell there needn't hold in HSE06.", "The remaining notes are on the crystal's structure and ground state.", "The ground state's moments on protactinium are the spins alone, without the orbital moments that spin–orbit coupling brings. The real moments on protactinium, and their order, may be quite different, or they may vanish.", "The magnetic order is undecided, since the lowest states are too close to rank with confidence. The spins lie 8.3 Å or more apart and hardly couple, so they would be paramagnetic at all but the lowest temperatures."]}, "run_times": {"this_property": ["HSE06 single point with band energies, 2 runs (10 atoms, 16 k-points, bands at 2 k-points, spin-polarised): 5.9 to 6.5 min each on 16 vCPUs (Intel Xeon).", "PBEsol+U single point, 2 runs (10 atoms, 9 k-points, spin-polarised): 26 to 61 s each on 4 vCPUs (Intel Xeon).", "PBEsol+U search for the lowest filling of the orbitals (10 atoms, 9 k-points, spin-polarised, light settings): 2.2 min on 4 vCPUs (Intel Xeon).", "Together these used 3.6 vCPU-hours."]}}